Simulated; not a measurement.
{"material": "amorphous Sc₀.₇Nb₀.₃O₁.₈ on Si", "family": "amorphous insulators on silicon, germanium and other cubic channels", "design": {"channel": "Si", "host": "Sc", "guest": "Nb", "share": 0.3, "nitrogen": 0}, "what": "one cell of amorphous Sc₀.₇Nb₀.₃O₁.₈", "formula": "Nb11Sc25O65", "method": "Quenched from the melt with the learned potential PET-MAD, which also gave the vibrations, and relaxed with its cell in r²SCAN (our DFT code). The gap with vibrations is from one snapshot, so its difference from the gap at rest is noisy. A gap is at Γ. It passes over one filled level for every 20 anions, and up to as many empty ones that are spread over fewer than ten atoms. The number of empty levels that are passed over is 1 in r²SCAN, 1 in HSE06, and in dielectric-dependent PBE0 1 at rest and 2 in the snapshot. So those four gaps may not all end on the same level. With 1 empty level passed over in each, and the same filled ones, the gaps would be 3.78, 4.87, 5.41 and 5.09 eV. Our DFT code is version 0.2.0, and VASP is version 6.6.1, in our patched build r10. PET-MAD gives forces in two ways, as the gradient of its energy and by a quicker direct prediction, which needn't agree with it. This cell was quenched with the gradient, and the glasses in the method's own check against measurements with the direct forces. The optical permittivity is from r²SCAN in VASP.", "check_against_measurements": {"summary": "This method failed its check, against internal photoemission from one group on 12 channels and photoemission from seven groups on silicon. Between channels, a change in the insulator's conduction edge over the channel's valence edge was 0.68 eV off (root mean square), where 0.5 was allowed and predicting no change gives 0.70. A change of insulator was 0.69 eV off for electrons, against 0.64, and 0.87 for holes, against 0.92. Without silica, both were about twice as far off as predicting no change. Against internal photoemission, the conduction edges of insulators other than silica lay 0.5 eV too low on silicon, on average, and 0.5 eV too high on germanium. Barriers for holes were 0.7 eV too high on average, and Al₂O₃'s and HfO₂'s on silicon 0.9 to 2.3 eV too high. Nine of the alloy channels weren't compared, SiGe among them. The channel's gap, which the barrier for electrons subtracts, is unchecked, as are the density, the permittivity and the bonds.", "properties": {}}, "caveats": ["By our own rule, a cell is partly crystallised if its cations' strongest Bragg peak is over half a perfect crystal's. Glassy ones have 0.15 to 0.4 of it, and some lie between.", "The hybrid's gaps of these glasses can miss those of real films by about 2 eV either way. Silica's is 9.9 eV against a measured 8.9 (Afanas'ev and Stesmans, 2000)."], "quench_ps": 14.1, "partly_crystallised": false, "density_g_cm3": 4.088, "optical_permittivity_zz": 4.442, "gap_ev": {"r2scan": 3.779, "hse06": 4.868, "dielectric_dependent_pbe0": 5.407, "dielectric_dependent_pbe0_with_vibrations": 5.287}, "cations": {"Nb": {"anions_around": 5.636, "median_bond_angstrom": 1.973}, "Sc": {"anions_around": 6.24, "median_bond_angstrom": 2.125}}, "largest_force_left_ev_angstrom": 0.051, "structure_from_learned_potential": {"lattice_angstrom": [[10.902, 0.0, 0.0], [0.0, 10.902, 0.0], [0.0, 0.0, 10.902]], "sites_fractional": [["Nb", 0.2347, 0.4232, 0.4611], ["Sc", 0.2881, 0.1025, 0.8892], ["Sc", 0.526, 0.3526, 0.62], ["O", 0.6057, 0.8551, 0.8953], ["Sc", 0.6889, 0.5054, 0.1095], ["O", 0.3336, 0.4774, 0.3172], ["O", 0.6518, 0.0635, 0.0001], ["Sc", 0.3648, 0.6094, 0.7102], ["O", 0.3441, 0.7278, 0.8614], ["O", 0.5531, 0.3072, 0.4261], ["O", 0.7207, 0.0147, 0.5142], ["Nb", 0.2872, 0.1094, 0.3236], ["O", 0.2217, 0.6709, 0.6211], ["O", 0.5833, 0.6038, 0.9885], ["O", 0.5542, 0.3635, 0.0857], ["Sc", 0.9691, 0.1942, 0.364], ["O", 0.7611, 0.7307, 0.6679], ["Sc", 0.1568, 0.449, 0.9863], ["Nb", 0.8839, 0.3888, 0.862], ["Nb", 0.9784, 0.4988, 0.3027], ["O", 0.9968, 0.5322, 0.91], ["Sc", 0.7598, 0.1911, 0.0934], ["O", 0.1356, 0.5625, 0.4007], ["O", 0.9723, 0.6927, 0.3294], ["O", 0.265, 0.2967, 0.9185], ["O", 0.6585, 0.223, 0.6506], ["O", 0.5283, 0.9535, 0.6614], ["Sc", 0.0873, 0.5763, 0.7279], ["Nb", 0.4386, 0.3476, 0.9575], ["O", 0.5242, 0.7091, 0.7066], ["Sc", 0.2588, 0.3353, 0.727], ["Sc", 0.2365, 0.6238, 0.2377], ["Nb", 0.8274, 0.7713, 0.2768], ["O", 0.2873, 0.9806, 0.7353], ["O", 0.8736, 0.9275, 0.2465], ["O", 0.4506, 0.0665, 0.4138], ["Nb", 0.1137, 0.0358, 0.6282], ["Nb", 0.4248, 0.831, 0.297], ["O", 0.764, 0.5295, 0.8069], ["Sc", 0.4418, 0.8736, 0.8051], ["O", 0.2335, 0.5046, 0.8162], ["O", 0.0407, 0.8413, 0.0719], ["Sc", 0.4028, 0.6456, 0.0186], ["O", 0.9034, 0.1669, 0.1995], ["O", 0.1157, 0.0914, 0.2871], ["O", 0.8369, 0.4255, 0.2389], ["O", 0.7868, 0.997, 0.7421], ["Sc", 0.0099, 0.0133, 0.1367], ["Sc", 0.9601, 0.7, 0.9974], ["O", 0.6677, 0.4805, 0.5747], ["O", 0.2202, 0.6844, 0.0583], ["O", 0.8703, 0.2311, 0.7784], ["O", 0.9337, 0.4492, 0.6922], ["O", 0.7943, 0.2335, 0.4459], ["Sc", 0.1929, 0.8373, 0.9565], ["O", 0.0558, 0.355, 0.3641], ["O", 0.1393, 0.0541, 0.9897], ["Sc", 0.4713, 0.3691, 0.2617], ["Sc", 0.1217, 0.7356, 0.4806], ["O", 0.3701, 0.4559, 0.581], ["O", 0.0656, 0.7453, 0.8364], ["O", 0.3305, 0.9714, 0.2223], ["O", 0.3686, 0.9498, 0.9682], ["O", 0.4754, 0.4197, 0.8053], ["O", 0.7248, 0.7639, 0.4073], ["O", 0.832, 0.7966, 0.8982], ["O", 0.2722, 0.2608, 0.4287], ["Sc", 0.6602, 0.6816, 0.8381], ["O", 0.2347, 0.0366, 0.5015], ["Nb", 0.819, 0.5621, 0.6241], ["Nb", 0.7487, 0.9573, 0.9034], ["O", 0.3414, 0.4704, 0.0529], ["Sc", 0.0124, 0.1368, 0.876], ["O", 0.2448, 0.7749, 0.3445], ["Sc", 0.6224, 0.1332, 0.3891], ["O", 0.0773, 0.5169, 0.1598], ["O", 0.4531, 0.1755, 0.956], ["O", 0.8651, 0.5139, 0.4561], ["Sc", 0.3997, 0.0592, 0.5963], ["O", 0.4805, 0.7992, 0.4519], ["O", 0.882, 0.0506, 0.9899], ["Sc", 0.9396, 0.8222, 0.7179], ["O", 0.6244, 0.1631, 0.2147], ["O", 0.9732, 0.6673, 0.61], ["O", 0.1504, 0.177, 0.745], ["O", 0.9807, 0.1289, 0.553], ["O", 0.0235, 0.9811, 0.7723], ["O", 0.5538, 0.9054, 0.2098], ["O", 0.3698, 0.2072, 0.2069], ["Nb", 0.7943, 0.1379, 0.6104], ["O", 0.61, 0.4944, 0.2738], ["O", 0.7764, 0.3633, 0.9973], ["Sc", 0.6215, 0.8258, 0.5656], ["O", 0.4178, 0.6892, 0.1991], ["O", 0.1419, 0.4136, 0.6079], ["O", 0.8094, 0.6672, 0.1314], ["Sc", 0.4865, 0.0499, 0.1074], ["O", 0.3984, 0.2219, 0.6755], ["O", 0.0221, 0.3127, 0.9464], ["Sc", 0.7149, 0.4145, 0.3999], ["O", 0.0458, 0.8854, 0.5658]]}, "structure_after_r2scan": {"lattice_angstrom": [[11.041, -0.416, 0.221], [-0.416, 10.913, -0.381], [0.221, -0.381, 10.773]], "sites_fractional": [["Nb", 0.2376, 0.4194, 0.4543], ["Sc", 0.2785, 0.1052, 0.8787], ["Sc", 0.5241, 0.3434, 0.6193], ["O", 0.5891, 0.8638, 0.9108], ["Sc", 0.6675, 0.5186, 0.1103], ["O", 0.3526, 0.4841, 0.3205], ["O", 0.6528, 0.0958, 0.0026], ["Sc", 0.3675, 0.603, 0.7068], ["O", 0.3342, 0.7282, 0.8583], ["O", 0.5511, 0.2809, 0.4383], ["O", 0.7004, 0.0183, 0.5034], ["Nb", 0.2859, 0.0911, 0.3183], ["O", 0.2298, 0.6572, 0.6197], ["O", 0.5787, 0.6095, 0.983], ["O", 0.5229, 0.3848, 0.0952], ["Sc", 0.9744, 0.1798, 0.3711], ["O", 0.7669, 0.7226, 0.6601], ["Sc", 0.1476, 0.4504, 0.9855], ["Nb", 0.8763, 0.3919, 0.8634], ["Nb", 0.9908, 0.4848, 0.3039], ["O", 0.9981, 0.5312, 0.914], ["Sc", 0.7901, 0.2243, 0.106], ["O", 0.1509, 0.5561, 0.3968], ["O", 0.9912, 0.6791, 0.3308], ["O", 0.2525, 0.3007, 0.9208], ["O", 0.6526, 0.2293, 0.67], ["O", 0.5148, 0.9519, 0.6562], ["Sc", 0.0868, 0.5694, 0.727], ["Nb", 0.423, 0.3624, 0.9582], ["O", 0.527, 0.714, 0.7065], ["Sc", 0.2566, 0.3339, 0.7209], ["Sc", 0.2603, 0.6156, 0.2365], ["Nb", 0.8591, 0.7667, 0.2863], ["O", 0.2747, 0.9732, 0.7292], ["O", 0.8997, 0.9302, 0.2763], ["O", 0.433, 0.0348, 0.4114], ["Nb", 0.0951, 0.0362, 0.622], ["Nb", 0.4375, 0.848, 0.3046], ["O", 0.7822, 0.5534, 0.8174], ["Sc", 0.4366, 0.8743, 0.7999], ["O", 0.2248, 0.5019, 0.8125], ["O", 0.026, 0.8302, 0.0722], ["Sc", 0.4056, 0.6655, 0.0116], ["O", 0.9153, 0.161, 0.2046], ["O", 0.1209, 0.0865, 0.2775], ["O", 0.8593, 0.402, 0.2244], ["O", 0.753, 0.9958, 0.7354], ["Sc", 0.0051, 0.011, 0.1315], ["Sc", 0.9289, 0.7028, 0.9788], ["O", 0.6714, 0.4683, 0.5767], ["O", 0.2364, 0.7109, 0.0794], ["O", 0.8653, 0.2235, 0.7826], ["O", 0.923, 0.4374, 0.6905], ["O", 0.8087, 0.233, 0.464], ["Sc", 0.1907, 0.8304, 0.9663], ["O", 0.0645, 0.3459, 0.3629], ["O", 0.1281, 0.055, 0.9833], ["Sc", 0.4762, 0.3565, 0.2824], ["Sc", 0.1361, 0.7244, 0.4872], ["O", 0.3707, 0.4429, 0.581], ["O", 0.0578, 0.7445, 0.8335], ["O", 0.3245, 0.958, 0.207], ["O", 0.3569, 0.9604, 0.9586], ["O", 0.4631, 0.4301, 0.8045], ["O", 0.7508, 0.7615, 0.4139], ["O", 0.8156, 0.8111, 0.8941], ["O", 0.2877, 0.2661, 0.3996], ["Sc", 0.6596, 0.6908, 0.8358], ["O", 0.2226, 0.0556, 0.4971], ["Nb", 0.8197, 0.5527, 0.6228], ["Nb", 0.734, 0.9748, 0.9047], ["O", 0.3281, 0.4949, 0.0476], ["Sc", 0.0064, 0.1408, 0.8813], ["O", 0.2727, 0.7757, 0.3614], ["Sc", 0.6108, 0.1015, 0.3626], ["O", 0.0998, 0.5079, 0.1635], ["O", 0.4389, 0.1902, 0.9507], ["O", 0.8703, 0.4975, 0.4505], ["Sc", 0.3873, 0.0481, 0.5978], ["O", 0.5153, 0.804, 0.4368], ["O", 0.8754, 0.0509, 0.9929], ["Sc", 0.9399, 0.8114, 0.7171], ["O", 0.6697, 0.2256, 0.2421], ["O", 0.9823, 0.652, 0.609], ["O", 0.1441, 0.1739, 0.7463], ["O", 0.97, 0.1098, 0.5506], ["O", 0.9941, 0.9861, 0.7648], ["O", 0.561, 0.9638, 0.2223], ["O", 0.4023, 0.1825, 0.2094], ["Nb", 0.7786, 0.145, 0.6139], ["O", 0.6259, 0.4815, 0.287], ["O", 0.7574, 0.3827, 0.994], ["Sc", 0.6366, 0.8368, 0.5686], ["O", 0.4429, 0.7089, 0.1933], ["O", 0.1412, 0.3975, 0.6021], ["O", 0.8066, 0.6689, 0.1358], ["Sc", 0.4738, 0.0557, 0.082], ["O", 0.389, 0.2148, 0.6797], ["O", 0.9948, 0.3152, 0.9615], ["Sc", 0.7233, 0.3802, 0.3848], ["O", 0.052, 0.8708, 0.5644]]}, "run_times": ["r²SCAN and HSE06 on the channel's crystal in our DFT code (8 atoms): 26 s on 16 vCPUs (Intel Xeon).", "melt and quench of the insulator on the channel with PET-MAD, 10 runs (216 atoms): 394 to 1,164 s each on 16 vCPUs (AMD EPYC, Intel Xeon).", "r²SCAN relaxation of the stack in our DFT code, 10 runs (216 atoms): 135 to 239 s each on 16 vCPUs (AMD EPYC, Intel Xeon).", "melt, quench and vibrations of the glass with PET-MAD, on its energy's gradient, 6 runs (101 atoms): 2,980 to 3,266 s each on 4 vCPUs (AMD EPYC).", "r²SCAN relaxation of the glass in our DFT code, 6 runs (101 atoms): 115 to 374 s each on 16 vCPUs (AMD EPYC, Intel Xeon).", "levels of the glass in our DFT code, once with HSE06 and twice with dielectric-dependent PBE0, 6 runs (101 atoms): 223 to 520 s each on 16 vCPUs (AMD EPYC, Intel Xeon)."]}